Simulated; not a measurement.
{"property": "adsorption energy", "adsorbate": "SiMeCl3", "adsorbate_name": "trichloro(methyl)silane", "adsorbate_formula": "CH3Cl3Si", "surface": "bare Rh(111)", "series": ["Adsorption of the methylchlorosilanes on bare Rh(111), changing the number of Cl", "Adsorption of SiMeCl3 on the close-packed faces of bare metals, changing the metal"], "definition": "The energy of the slab with one adsorbate, less those of the relaxed clean slab and the free adsorbate, so that a negative one means binding. It has no zero-point, thermal or spin–orbit term.", "method": "Plane-wave PAW DFT, with a dipole correction and Gaussian smearing of 0.2 eV, extrapolated to none. r²SCAN+rVV10 relaxed the slabs at a cutoff of 570 eV with a shifted 2×2 mesh, and their energies are single points with a Γ-centred 3×3 mesh. rev-vdW-DF2 and vdW-DF2 each relaxed the lowest structure and its references again, with no search of its own (so a looser form may be lower in it) and with the slab scaled to its own lattice, at 510 eV (570 for vdW-DF2). The free adsorbate is in a box, at Γ with 0.01 eV of smearing. The DFT code's cutoffs are the middle of a smooth edge, and its single points have its search for lower electronic states. The slab's runs have no spin, though r²SCAN+rVV10 would lower the clean one's free energy at this smearing by 0.10 eV by making it magnetic, which is probably an artefact.", "slab": "The slab was cut from the bulk crystal, with 4 atomic layers. The lowest 2 are held at the bulk's places. Its cell has 64 Rh, and one adsorbate on one side, which is 1.01 per nm².", "search": "The learned potential PET-MAD with D3 and another learned potential proposed poses from 240 starts and 48 further moves. DFT took a few steps in 13 trials, and went on to relax 5. The search was for the whole molecule, and didn't look for its reactions, whose products may lie much lower. Starts were put in contact, so a barrier may lie between the gas and a structure here.", "known_errors": "Against 16 measured energies of NH₃ and small organic molecules on Cu, Ag, Au and Pt, r²SCAN+rVV10 failed our check. It missed them by 0.22 eV on average (31% of their mean), always binding too strongly, and changes between like cases by 0.22 eV (42%). The other methods' errors in the energies were 11% in rev-vdW-DF2, 34% in vdW-DF2 and 55% in RPBE (4 cases). None of those adsorbates had Cl or Si. Against the RPA on its own structures, on Cu, Ru, Mo and TiN, r²SCAN+rVV10 bound molecules more strongly by 0.42 eV on average (44%, in 38 cases), and atoms and radicals by 0.45 eV (12%, in 17). rev-vdW-DF2 did so by 21% and 13%. In 70 random cases, two searches that were at least as thorough as this one differed by over 0.05 eV in five (by up to 1.2 eV, or about 50%), and in a sixth only one of them found a minimum with the molecule whole. So a lower structure is missed in a few per cent or more. In 25 cases, 1.3 to 2 times the area moved the energy by 0.02 eV on average (1%), and 0.19 at most. On ten metallic faces two more held layers moved CO's and O's energies by 0.06 eV on average (2%), and by 0.13 at most.", "adsorption_energy_eV": {"r²SCAN+rVV10": -0.84, "rev-vdW-DF2": -0.62, "vdW-DF2": -0.47}, "agreement": "The 3 functionals agree on the sign. They span 0.37 eV, or 44% of r²SCAN+rVV10's value.", "lower_product_from_another_start": {"about": "So in r²SCAN+rVV10 the whole adsorbate is at best metastable. The barrier to this wasn't calculated and may be high, and other products may lie lower.", "binding": "It is split into CH3Cl2Si (bonded to the surface's Rh) and Cl (bonded to the surface's Rh). Within the adsorbate 1 Si–Cl bond opened.", "energy_from_the_same_zero_eV": {"r²SCAN+rVV10": -2.69, "rev-vdW-DF2": -2.31, "vdW-DF2": -1.4}}, "log10_of_the_desorption_rate_per_s": {"about": "Only an estimate, which takes the binding energy for the barrier. Its prefactor of 1e16 per second is assumed, and could be off by two or three powers of ten. Each 0.1 eV of error in the energy is about another, and r²SCAN+rVV10 mostly binds too strongly, so the true rate is probably higher, and may lie outside the range. A reaction may come first.", "150 °C": {"r²SCAN+rVV10": 6, "range_over_the_functionals": [6, 10]}, "300 °C": {"r²SCAN+rVV10": 9, "range_over_the_functionals": [9, 12]}}, "in_r²SCAN+rVV10": {"geometry": {"about": "A bond here is a distance within 0.4 Å of the sum of two covalent radii, or 0.3 Å with H.", "binding": "2 of its Cl are each bonded to 1 Rh of the surface.", "bonds_to_the_surface": {"adsorbate Cl (which had bonds to 1 Si) to surface Rh": {"ang": [2.61, 2.62], "bond_index_ICOBI": [0.14, 0.14]}}, "height_of_its_lowest_Cl_over_the_outermost_Rh_ang": 2.65, "its_most_changed_bonds_free_and_adsorbed_ang": {"Si–Cl": [[2.04, 2.067], [2.04, 2.067], [2.039, 2.033]], "Si–C": [[1.838, 1.829]], "C–H": [[1.091, 1.099], [1.091, 1.092], [1.091, 1.092]]}, "largest_move_in_the_slab_but_for_H_ang": {"Rh": 0.07}, "shortest_distance_to_its_periodic_images_ang": 6.94}, "parts_of_the_energy_eV": {"straining_the_slab": 0.05, "straining_the_adsorbate": 0.03, "joining_the_two_in_those_shapes": -0.92}, "rVV10's_term_within_the_whole_eV": -0.54, "bader_charges_e": {"net_on_the_adsorbate's_atoms": 0.03, "at_its_closest_bonds_before_and_after": {"adsorbate Cl (which had bonds to 1 Si)": [-0.78, -0.75], "surface Rh": [-0.06, 0.01]}}, "dipole_of_the_free_adsorbate_debye": 1.95, "work_function_clean_and_covered_eV": [5.23, 4.36], "d_band_centre_of_the_clean_site_from_the_fermi_level_eV": {"Rh": -1.91}, "other_relaxed_structures": [{"binding": "3 of its Cl are each bonded to 1 Rh of the surface.", "closest_bonds": ["adsorbate Cl (which had bonds to 1 Si) to surface Rh, 2.73 Å", "adsorbate Cl (which had bonds to 1 Si) to surface Rh, 2.77 Å"], "energy_from_the_same_zero_eV": -0.8}], "structure": {"about": "In Å, from the slab's nearest atom, with z along the outward normal.", "cell_ang": [[10.714, 0.0, 0.0], [-5.357, 9.279, 0.0], [0.0, 0.0, 27.0]], "adsorbate": ["Si -1.42 -0.81 3.58", "C 0.16 0.11 3.49", "H 0.05 1.09 3.96", "H 0.46 0.26 2.44", "H 0.94 -0.45 3.99", "Cl -1.99 -1.13 5.51", "Cl -1.31 -2.66 2.67", "Cl -2.97 0.21 2.67"], "nearest_atoms_of_the_slab": ["Rh 0.00 0.00 0.00", "Rh -2.70 0.01 0.08", "Rh -1.35 -2.34 0.07", "Rh 2.66 -0.01 0.01", "Rh 1.32 2.31 0.01", "Rh -4.04 2.33 0.00", "Rh -0.01 -4.66 0.00", "Rh -5.39 -0.01 0.00", "Rh -2.71 -4.66 0.00", "Rh 1.34 -2.33 0.00", "Rh -1.35 2.33 0.00", "Rh -4.06 -2.34 0.00"]}}, "as_the_other_functionals_relaxed_it": {"rev-vdW-DF2": {"lattice_longer_by_percent": 0.6, "bond_from_its_Cl_to_Rh_ang": 2.66}, "vdW-DF2": {"lattice_longer_by_percent": 4.3, "binding": "No atom of it is within bonding distance of the surface, and it has no ordinary hydrogen bond.", "distance_from_its_Cl_to_Rh_ang": 3.31}}, "orbital_levels_from_the_vacuum_eV": {"about": "An empty level within 1.2 eV of the vacuum is left out.", "r²SCAN+rVV10": {"free_adsorbate": {"highest_filled": -8.11}}}, "runs_below": "They are those on the slab with its adsorbate, and any that ran out of memory. The references' had like inputs, and are left out with their warnings. The first steps were stopped after six on purpose, which the DFT code can call a failure.", "run_times": ["relaxations with a learned potential, and not DFT (72 atoms): 21 s on one shared H100.", "search for poses with the learned potential PET-MAD-S 1.6.0 and D3 (72 atoms): 956 s on 16 vCPUs (AMD EPYC).", "r²SCAN+rVV10 first steps from several poses in the DFT code, 4 runs (72 atoms): 409 to 2,966 s each on 8 vCPUs (AMD EPYC, Intel Xeon).", "r²SCAN+rVV10 relaxation, 5 runs (72 atoms): 111 to 467 s each on 8 vCPUs (AMD EPYC, Intel Xeon).", "r²SCAN+rVV10 single point, 3 runs (72 atoms): 387 to 927 s each on 8 vCPUs (AMD EPYC, Intel Xeon).", "rev-vdW-DF2 relaxation, 2 runs (72 atoms): 117 to 121 s each on 8 vCPUs (AMD EPYC).", "rev-vdW-DF2 single point, 2 runs (72 atoms): 115 to 123 s each on 8 vCPUs (AMD EPYC).", "vdW-DF2 relaxation, 2 runs (72 atoms): 376 to 455 s each on 8 vCPUs (AMD EPYC, Intel Xeon).", "vdW-DF2 single point, 2 runs (72 atoms): 142 to 301 s each on 8 vCPUs (AMD EPYC, Intel Xeon)."]}